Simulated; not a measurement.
{"formula": "KSrPrBr6", "space_group": "P-31c", "property": "band gap", "method": {"name": "HSE06, without phonons or spin–orbit coupling", "program": "our DFT code"}, "notes": ["Real 4f levels can lie within the gap, and absorb light below it.", "The remaining notes are on the crystal's structure and ground state.", "Pr is calculated as trivalent, with its 4f electrons held in the core, so their moment and levels are left out. Its PAW file is pslibrary's, regenerated with an added f projector that was set by agreement with VASP."], "values": {"band_gap_eV": 5.35, "gap_type": "indirect", "valence_top_at": "Γ", "conduction_bottom_at": "M", "least_direct_gap_eV": 5.46, "least_direct_gap_at": "M"}, "structure": {"cell": {"a": 7.719, "c": 13.364}, "sites": [["K", "2b", 0, 0, 0], ["Sr", "2c", "1/3", "2/3", 0.25], ["Pr", "2d", "2/3", "1/3", 0.25], ["Br", "12i", 0.0115, 0.3668, 0.6261]], "relaxed_in": "r²SCAN+rVV10", "starting_structure": "a calculated one from the Alexandria database"}, "ground_state": {"method": "r²SCAN+rVV10", "program": "our DFT code", "energy_above_hull_meV_per_atom": 69, "band_gap_eV": 4.62, "magnetic_order_without_4f_moments": "none"}, "notes_on_the_results": {"on_the_method": {"known_error": "In our tests on ten ionic halides to which it gave 4 to 6 eV, HSE06 was 1.1 to 2.6 eV narrower than the measured band gap."}}, "run_times": {"this_property": ["Our DFT code, HSE06 single point with band energies (18 atoms, 12 k-points, bands at 2 k-points): 69 s on 16 vCPUs (AMD EPYC)."]}}